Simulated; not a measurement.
{"material": "amorphous SiO₂/largely crystalline HfO₂ with an oxide layer of 50% Tb and 50% Ti", "family": "dipole layers between amorphous silica and largely crystalline hafnia", "design": {"dopant": "Tb", "codopant": "Ti", "share": 50}, "added_cations_1e14_per_cm2": {"Tb": 3.63, "Ti": 3.63}, "method": "Learned potentials made this structure. NEP89 quenched the two films, and PET-MAD relaxed them, and then, with every mass set to 25 u, melted the middle of the stack at 5000 K, held it at 3200 K for 4.5 ps, cooled it to 1400 K in 9 ps and then to 100 K, and relaxed it. r²SCAN in our DFT code at 500 eV (PAW, Γ point, dipole correction) then relaxed it for up to 12 steps, towards 0.12 eV/Å. Atoms tagged 0 stayed where the potentials put them, and those tagged 2 moved as one body. The undoped stacks' and crystalline oxides' values were calculated beforehand in our DFT code, with the same PAW files. A threshold shift is the vacuum step of a blank, which is the same stack with a layer of HfO₂, less this stack's. The learned potential is poor for open 4f shells, so it melted Y in place of Tb, and only the DFT relaxation tells the two apart. There Tb is trivalent, with its 4f electrons held in the core, so their levels are left out of the gap.", "check_against_measurements": "This method missed its check: for six elements, differences between mean shifts were 0.32 V off, where 0.25 was allowed and predicting no change gives 0.44. That supports a large change's direction, and not its size. The other quantities are unchecked. No measured shift was compared for Tb. Measured with Ti alone, in other stacks: about +0.25 V for 1 nm of its oxide (Maeng et al., Applied Physics Letters 96, 082905, 2010).", "limits": "There is no silicon channel, gate metal or fixed charge, and the layer was put at the interface by hand. The potentials have no explicit long-range electrostatics. PET-MAD's energies favour large dipoles more than r²SCAN's do, so it probably exaggerates differences between layers. The slab's free faces can set its gap. The melt's height is fixed by an assumed volume for each oxide, which the added thickness mostly repeats.", "note": "This is one small glass. Its step scatters from glass to glass by 0.6 to 1.2 V, depending on the layer, so only the mean of many is a prediction. A state's shares are as our DFT code divides it among the atoms, and another division would give other shares.", "caution": "Some of these results are doubtful; see the notes after them.", "zero_of_the_shifts": "The blank only adds HfO₂ to HfO₂, which should shift nothing, yet its vacuum step lies 0.26 ± 0.05 V from that of the stack with no layer, for an unknown cause. So the zero of these shifts is unsure by about that much, and those from the blank were mostly more negative than the measured ones. This layer's mean shift is negative from the blank and positive from the stack with no layer, so the calculation doesn't show which way it moves a threshold.", "threshold_shift_of_all_cells_V": {"mean": -0.234, "standard_error": 0.068, "cells": 128, "mean_from_the_stack_with_no_layer": 0.031}, "r2SCAN": {"vacuum_step_hafnia_less_silica_eV": -1.124, "slab_gap_eV": 3.648, "highest_filled_state_shares": {"Si": 0.01, "O": 0.95, "Hf": 0.03, "Ti": 0.01, "Tb": 0.0}, "lowest_empty_state_shares": {"Si": 0.0, "O": 0.2, "Hf": 0.04, "Ti": 0.76, "Tb": 0.01}, "threshold_shift_V": 0.163, "largest_force_left_eV_per_angstrom": 0.075, "dopants": {"Tb": {"effective_coordination_number": 5.34, "oxygen_bond_angstrom": 2.294, "share_of_its_oxygens_on_Si": 0.53, "share_of_its_oxygens_on_Hf": 0.24}, "Ti": {"effective_coordination_number": 4.52, "oxygen_bond_angstrom": 1.885, "share_of_its_oxygens_on_Si": 0.24, "share_of_its_oxygens_on_Hf": 0.47}}, "Si_O_Si_bridges": 42, "oxygens_on_one_Si": 12, "O_O_bonds": 0}, "structure_from_the_learned_potentials": {"cell_angstrom": [10.5, 10.5, 29.0], "elements": "Si O Si O O Si Si O Si O O O O Si O Si O O O O Si O Si O O Si Si Si O O O O Si O O Si O O O Si O O O Si O Si O O O O O O O Si Si O O O O O O O Si Si Si O Si O O Si O O Hf Hf Hf Hf Hf O O O Hf Hf O Hf Hf O O O O O O Hf O O O O O O Hf Hf O Hf O O O O O O Hf O O O Hf O Hf O Hf Hf O O O O O Hf O Hf O O O O O Hf Hf O Hf Hf O O O O O O O O Ti O Ti O O O Ti O O Tb Ti O O Tb O O Tb O O O Tb O", "tags": "1111001010010000000001011110000101010010101000101011001100011111111100112221222221112211211212121111121211121212221211212212121212211221211121221111111111111111111111", "positions_angstrom": [[7.818, 5.107, 8.848], [5.245, 1.676, 12.125], [3.075, 3.947, 14.854], [1.019, 10.452, 13.355], [0.617, 8.298, 5.733], [5.634, 7.336, 8.414], [7.565, 4.37, 11.754], [6.863, 6.361, 8.863], [1.05, 0.762, 11.938], [8.092, 10.269, 7.809], [0.619, 5.64, 5.869], [4.949, 7.86, 9.794], [3.835, 1.949, 5.243], [0.667, 4.243, 6.699], [4.625, 6.351, 7.588], [8.202, 0.136, 6.215], [4.425, 3.103, 7.484], [7.179, 9.641, 5.403], [0.771, 4.534, 8.297], [8.822, 2.155, 8.444], [4.677, 1.736, 8.323], [7.472, 4.2, 10.148], [8.435, 2.931, 7.077], [2.774, 9.134, 9.206], [5.336, 5.933, 15.148], [9.243, 5.663, 15.814], [4.044, 1.116, 11.27], [1.352, 7.004, 6.329], [7.817, 1.752, 6.092], [5.42, 7.312, 5.242], [9.778, 3.491, 6.377], [1.101, 0.236, 10.401], [3.579, 0.453, 5.886], [7.94, 2.846, 12.292], [2.006, 3.444, 6.266], [3.688, 8.64, 10.448], [9.753, 10.49, 5.735], [1.272, 7.04, 7.962], [6.211, 4.592, 12.636], [5.799, 8.831, 5.808], [4.223, 9.955, 11.256], [2.869, 7.014, 5.78], [1.7, 3.038, 14.674], [7.788, 0.97, 8.858], [6.238, 1.427, 8.647], [0.658, 9.84, 6.231], [9.271, 5.866, 8.807], [2.009, 0.063, 5.676], [0.379, 8.369, 10.133], [0.725, 9.852, 7.84], [8.063, 0.727, 10.456], [2.654, 7.782, 11.402], [3.978, 0.544, 7.464], [3.627, 3.347, 6.089], [1.095, 7.332, 11.198], [3.241, 5.082, 13.693], [5.976, 8.555, 7.401], [4.214, 4.76, 5.49], [7.401, 4.099, 7.6], [9.423, 5.636, 14.214], [2.588, 1.435, 12.07], [3.933, 1.73, 9.772], [9.238, 6.648, 12.984], [0.4, 5.956, 8.899], [8.543, 1.35, 11.908], [3.042, 4.414, 16.383], [1.21, 9.528, 9.333], [0.232, 7.184, 12.533], [4.566, 9.791, 5.325], [4.319, 6.324, 5.985], [10.15, 1.596, 11.942], [1.001, 5.936, 10.389], [6.912, 4.48, 22.227], [9.5, 2.727, 23.325], [4.249, 9.729, 23.318], [2.728, 4.53, 18.352], [9.502, 9.726, 23.323], [8.353, 0.98, 23.751], [5.503, 6.228, 21.742], [2.782, 6.229, 21.938], [1.666, 4.48, 22.229], [5.424, 6.314, 19.584], [1.282, 2.808, 17.913], [0.021, 2.632, 19.553], [9.499, 6.225, 23.325], [5.543, 4.482, 23.702], [9.455, 4.307, 19.804], [1.421, 4.427, 20.044], [0.293, 7.982, 23.691], [4.057, 6.297, 17.914], [3.686, 2.481, 18.646], [1.666, 7.98, 22.222], [7.921, 4.86, 16.317], [8.352, 4.48, 23.753], [3.705, 10.143, 18.96], [0.292, 4.475, 23.699], [6.301, 8.507, 15.575], [9.433, 8.263, 19.336], [2.77, 8.042, 18.458], [2.461, 0.937, 17.946], [1.414, 1.031, 19.996], [6.915, 7.974, 22.223], [5.143, 7.373, 12.746], [2.779, 2.732, 21.941], [6.403, 0.978, 19.982], [5.062, 0.009, 14.324], [6.715, 4.583, 19.949], [0.254, 2.722, 21.743], [5.345, 2.888, 19.63], [8.033, 6.226, 21.931], [6.697, 7.958, 20.137], [5.5, 2.738, 21.742], [6.916, 0.98, 22.223], [2.779, 9.73, 21.93], [0.163, 9.768, 19.638], [5.542, 0.981, 23.69], [7.779, 0.976, 18.02], [5.435, 9.582, 19.699], [8.353, 7.972, 23.751], [9.191, 2.616, 17.827], [8.028, 2.731, 21.937], [3.102, 7.983, 23.748], [8.949, 9.993, 17.069], [4.25, 2.731, 23.328], [1.391, 8.018, 20.146], [1.663, 0.979, 22.224], [6.486, 6.832, 17.812], [3.102, 0.978, 23.749], [9.301, 0.824, 19.55], [0.251, 9.731, 21.738], [5.543, 7.98, 23.694], [8.219, 8.055, 17.728], [8.063, 4.298, 18.243], [3.102, 4.483, 23.759], [4.251, 6.23, 23.327], [0.02, 6.197, 19.611], [5.502, 9.725, 21.735], [6.554, 9.696, 18.004], [6.629, 2.768, 18.109], [4.21, 4.636, 19.773], [0.258, 6.225, 21.744], [1.176, 0.925, 16.12], [0.293, 0.974, 23.697], [8.025, 9.727, 21.941], [5.394, 10.174, 16.142], [1.525, 6.32, 18.262], [4.938, 5.767, 13.4], [8.883, 6.17, 18.428], [8.59, 5.616, 11.88], [9.512, 2.086, 15.174], [0.32, 2.875, 16.064], [10.466, 4.687, 16.345], [6.733, 0.965, 16.099], [2.825, 1.01, 14.522], [5.212, 7.13, 16.487], [7.946, 0.434, 13.131], [4.159, 7.881, 19.908], [6.473, 8.959, 13.354], [4.245, 2.817, 14.59], [9.205, 7.275, 16.174], [9.878, 0.008, 15.095], [4.022, 8.542, 16.761], [1.386, 9.578, 18.042], [8.328, 7.933, 13.241], [6.232, 2.059, 13.993], [3.821, 0.668, 16.482]]}, "structure_after_r2SCAN": {"cell_angstrom": [10.5, 10.5, 29.0], "elements": "Si O Si O O Si Si O Si O O O O Si O Si O O O O Si O Si O O Si Si Si O O O O Si O O Si O O O Si O O O Si O Si O O O O O O O Si Si O O O O O O O Si Si Si O Si O O Si O O Hf Hf Hf Hf Hf O O O Hf Hf O Hf Hf O O O O O O Hf O O O O O O Hf Hf O Hf O O O O O O Hf O O O Hf O Hf O Hf Hf O O O O O Hf O Hf O O O O O Hf Hf O Hf Hf O O O O O O O O Ti O Ti O O O Ti O O Tb Ti O O Tb O O Tb O O O Tb O", "tags": "1111001010010000000001011110000101010010101000101011001100011111111100112221222221112211211212121111121211121212221211212212121212211221211121221111111111111111111111", "positions_angstrom": [[7.841, 5.13, 8.814], [5.396, 1.76, 11.993], [3.17, 4.222, 14.66], [1.094, 10.621, 13.296], [0.617, 8.298, 5.733], [5.634, 7.336, 8.414], [7.679, 4.472, 11.688], [6.863, 6.361, 8.863], [1.158, 0.877, 11.859], [8.092, 10.269, 7.809], [0.619, 5.64, 5.869], [4.989, 7.888, 9.788], [3.835, 1.949, 5.243], [0.667, 4.243, 6.699], [4.625, 6.351, 7.588], [8.202, 0.136, 6.215], [4.425, 3.103, 7.484], [7.179, 9.641, 5.403], [0.771, 4.534, 8.297], [8.822, 2.155, 8.444], [4.677, 1.736, 8.323], [7.515, 4.218, 10.107], [8.435, 2.931, 7.077], [2.837, 9.145, 9.17], [5.438, 6.183, 14.996], [9.316, 5.964, 15.682], [4.142, 1.189, 11.228], [1.352, 7.004, 6.329], [7.817, 1.752, 6.092], [5.42, 7.312, 5.242], [9.778, 3.491, 6.377], [1.235, 0.292, 10.356], [3.579, 0.453, 5.886], [8.083, 2.964, 12.232], [2.006, 3.444, 6.266], [3.745, 8.69, 10.437], [9.753, 10.49, 5.735], [1.272, 7.04, 7.962], [6.359, 4.701, 12.614], [5.799, 8.831, 5.808], [4.295, 10.024, 11.213], [2.869, 7.014, 5.78], [1.789, 3.328, 14.488], [7.788, 0.97, 8.858], [6.238, 1.427, 8.647], [0.658, 9.84, 6.231], [9.286, 5.897, 8.761], [2.009, 0.063, 5.676], [0.432, 8.433, 10.109], [0.725, 9.852, 7.84], [8.101, 0.76, 10.458], [2.7, 7.848, 11.381], [3.978, 0.544, 7.464], [3.627, 3.347, 6.089], [1.148, 7.396, 11.164], [3.346, 5.353, 13.496], [5.976, 8.555, 7.401], [4.214, 4.76, 5.49], [7.401, 4.099, 7.6], [9.388, 5.827, 14.086], [2.697, 1.542, 12.016], [3.924, 1.779, 9.743], [9.258, 6.804, 12.83], [0.412, 5.962, 8.895], [8.668, 1.466, 11.842], [3.166, 4.713, 16.179], [1.281, 9.564, 9.308], [0.283, 7.314, 12.496], [4.566, 9.791, 5.325], [4.319, 6.324, 5.985], [10.27, 1.728, 11.79], [1.022, 5.988, 10.38], [7.098, 4.818, 22.021], [9.685, 3.065, 23.12], [4.435, 10.068, 23.112], [2.883, 4.85, 18.154], [9.687, 10.065, 23.117], [8.538, 1.319, 23.545], [5.689, 6.566, 21.537], [2.967, 6.567, 21.732], [1.851, 4.818, 22.024], [5.584, 6.639, 19.382], [1.428, 3.159, 17.739], [0.176, 2.957, 19.372], [9.684, 6.564, 23.119], [5.729, 4.821, 23.496], [9.633, 4.636, 19.633], [1.602, 4.771, 19.85], [0.479, 8.32, 23.486], [4.202, 6.611, 17.716], [3.838, 2.816, 18.467], [1.852, 8.318, 22.016], [7.994, 5.176, 16.202], [8.537, 4.818, 23.548], [3.842, 10.469, 18.807], [0.478, 4.814, 23.494], [6.42, 8.798, 15.38], [9.604, 8.556, 19.2], [2.922, 8.366, 18.261], [2.609, 1.271, 17.791], [1.577, 1.353, 19.793], [7.1, 8.313, 22.018], [5.233, 7.557, 12.567], [2.964, 3.07, 21.736], [6.589, 1.301, 19.769], [5.151, 0.283, 14.197], [6.882, 4.911, 19.764], [0.44, 3.06, 21.538], [5.499, 3.223, 19.436], [8.219, 6.564, 21.726], [6.877, 8.29, 19.917], [5.686, 3.076, 21.536], [7.102, 1.318, 22.018], [2.964, 10.069, 21.724], [0.31, 10.087, 19.435], [5.728, 1.32, 23.485], [7.908, 1.302, 17.889], [5.579, 9.904, 19.508], [8.538, 8.311, 23.545], [9.337, 2.913, 17.664], [8.214, 3.07, 21.731], [3.288, 8.322, 23.543], [9.108, 10.294, 16.99], [4.435, 3.07, 23.122], [1.574, 8.355, 19.943], [1.849, 1.318, 22.018], [6.629, 7.155, 17.621], [3.288, 1.316, 23.544], [9.459, 1.152, 19.4], [0.437, 10.069, 21.532], [5.729, 8.318, 23.489], [8.356, 8.362, 17.604], [8.226, 4.609, 18.096], [3.288, 4.821, 23.553], [4.436, 6.568, 23.122], [0.194, 6.533, 19.419], [5.687, 10.064, 21.529], [6.687, 10.005, 17.808], [6.774, 3.097, 17.92], [4.38, 4.965, 19.567], [0.444, 6.563, 21.539], [1.278, 1.265, 15.998], [0.478, 1.313, 23.492], [8.211, 10.065, 21.736], [5.536, 10.456, 15.988], [1.674, 6.654, 18.05], [5.067, 5.968, 13.256], [9.05, 6.488, 18.248], [8.704, 5.718, 11.72], [9.624, 2.414, 15.012], [0.437, 3.191, 15.897], [10.558, 5.01, 16.203], [6.885, 1.258, 15.93], [2.924, 1.256, 14.414], [5.346, 7.422, 16.303], [8.146, 0.589, 13.116], [4.331, 8.202, 19.698], [6.522, 9.21, 13.158], [4.329, 3.086, 14.399], [9.283, 7.585, 15.997], [9.935, 0.307, 14.973], [4.179, 8.865, 16.588], [1.54, 9.894, 17.84], [8.313, 8.072, 12.973], [6.341, 2.335, 13.882], [3.973, 0.978, 16.351]]}, "notes_on_the_results": {"known_limit": "Where our DFT code holds a lanthanide's 4f shell in the core, it uses pslibrary's PAW files with an added f projector. That projector was set by agreement with VASP, so a repeat in VASP isn't wholly independent. "}, "run_times": ["melt and quench of 2 cells with the learned potential PET-MAD, 64 runs (166 atoms): 2,041 to 7,983 s each on 4 vCPUs (AMD EPYC, Intel Xeon).", "r²SCAN relaxation in our DFT code, 128 runs (166 atoms): 125 to 1,268 s each on 16 vCPUs (AMD EPYC, Intel Xeon).", "HSE06 single point in our DFT code, 4 runs (166 atoms): 578 to 921 s each on 16 vCPUs (AMD EPYC, Intel Xeon)."]}